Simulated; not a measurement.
{"subject": "Diffusion of one Ag adatom on Cu(111) under 3% of biaxial compression", "series": ["Adatoms on Cu(111) under 3% of biaxial compression, in which the adatom changes", "Ag adatoms on Cu(111), under strain, in which the biaxial strain changes"], "substrate": "The cell has Cu₆₄ and one adatom, in 9.77 × 9.77 Å at 60°, and is 21.7 Å high. It was cut from the fcc crystal (a = 3.561 Å in r²SCAN+rVV10), with close-packed rows along x, and its lowest 32 atoms are held. The clean slab was relaxed in each semilocal method, also from one random shake, which found nothing lower by over 0.02 eV. No other reconstruction was tried, whatever the real face does.", "method": {"r²SCAN+rVV10": "Plane-wave PAW in the DFT code, with a cutoff of 450 eV (the middle of a smooth one), 3 × 3 k-points centred on Γ, Gaussian smearing of 0.15 eV extrapolated to zero, and a dipole correction. Sites and saddles were run without spin, unless a test of each found a lower magnetic state. Each site and saddle is converged to 0.03 eV/Å on DFT's own forces, and each saddle's DFT curvature along its path is negative or nearly zero, unless a doubt says otherwise. Forces had an SCF tolerance of 1e-6 eV an atom, which is looser than the default. Each energy had the default, and the program's search for lower electronic states.", "PBEsol": "Converged in the same way at its own lattice constant (+0.1%), with a cutoff of 420 eV. Its points began at r²SCAN+rVV10's, and it had no search of its own for other sites or paths.", "RPBE": "Converged in the same way at its own lattice constant (+3.2%), with a cutoff of 420 eV. Its points began at r²SCAN+rVV10's, and it had no search of its own for other sites or paths.", "search": "The learned potential PET-MAD-S v1.6.0, corrected to this case's 10 r²SCAN+rVV10 points, proposed the structures. From 6 unlike places it found 2 sites and traced 1 path between sites, and 4 exchanges with one surface atom, of which DFT followed the lowest if it came within about 0.6 eV of the hops. Every energy here is DFT's, but which sites a saddle joins, and the stability of each point in other directions, rest on that corrected potential. An exchange that DFT didn't follow can still end far below the adatom's lowest site.", "left_out": "The energies have no zero-point or thermal part, and no spin–orbit coupling. The cell is neutral, and the surface has no defects but those named."}, "known_errors": ["No measurement on a strained, capped, alloyed or partly covered metal was compared. Against 87 measured barriers on flat faces, mostly of metals, r²SCAN+rVV10's median error is 26% (0.08 eV), more often too high than too low, which misses our mark of 20%. Between cases that share an adatom or a substrate and differ by over 0.1 eV, it has the right order in 169 of 186 pairs, with a mean error of 47% of the mean difference. The measurements have errors too, and those of different laboratories sometimes differ severalfold. On the 67 that all three have, the median errors are 25% in r²SCAN+rVV10, 26% in PBEsol and 19% in RPBE.", "Against 26 measured adsorption energies of metal atoms, nearly all on metals, r²SCAN+rVV10's median error is 26% (0.53 eV; always guessing the measured median gives 15%), and it binds too strongly in 21. That misses our mark of 10%.", "A harder search from other starts, begun on another potential, was made for 24 random cases of this sort. It changed none of 31 barriers by over 0.03 eV, and 2 more had a value in only one of the searches. Rearranged structures are only met by chance, and it met one over 0.1 eV below the usual search's lowest in 1 of those cases. In one its lowest site was 1.6 eV (20%) higher.", "In 15 random cases on flat metals, two more layers with a finer k-mesh and more vacuum changed barriers by a mean of 0.01 eV (2% of their mean size) and at most 0.03 eV, and adsorption energies by a mean of 0.04 eV (1% or less of their mean size) and at most 0.14 eV. In 1 case the larger cell gave no barrier. In one more the two cells' lowest sites were unlike structures, 2.8 eV apart.", "In 11 random cases on flat metals, a wider cell changed barriers by a mean of 0.01 eV (3% of their mean size) and at most 0.07 eV, and adsorption energies by a mean of 0.04 eV (1% of their mean size) and at most 0.11 eV. In one more the two cells' lowest sites were unlike structures, 1.1 eV apart."], "meanings": "An adsorption energy is from the clean slab and the free atom, and is negative where the atom binds. A barrier for hopping is the highest saddle on the lowest route that was found from the adatom's lowest site to a copy of it, less that site's energy. A structure counts as rearranged, and not as a site, if an atom of the slab has left its place, or if the adatom lies over 2 Å below where it would touch the slab from above (by covalent radii).", "energies_eV": {"barrier for hopping, in the easiest direction": {"r²SCAN+rVV10": 0.029, "PBEsol": 0.03, "RPBE": 0.026}, "adsorption energy": {"r²SCAN+rVV10": -2.732, "PBEsol": -2.608, "RPBE": -1.773}}, "agreement_between_methods": ["The barrier for hopping spans 0.004 eV among these 3 methods, or 14% of their mean size.", "The adsorption energy spans 0.959 eV among these 3 methods, or 40% of their mean size.", "They agree on the sign of each energy that more than one of them gives."], "rates_per_second": {"about": "At 25, 100, 250 and 400 °C, for crossing one copy of that saddle from the site that its barrier counts from, by transition-state theory with no tunnelling or recrossing. Every method takes r²SCAN+rVV10's prefactors, which treat the adatom alone, on a held slab, as a quantum harmonic oscillator. The prefactors haven't been checked against measurements, and an error of 0.1 eV in a barrier changes a rate 49-fold at 25 °C and 5.6-fold at 400 °C.", "hopping, in the easiest direction": {"prefactor": "1.2e12, 1.2e12, 1.2e12, 1.2e12 (from vibrations of 1.6, 1.6 and 4.2 THz at the site, and 2.1 and 4.3 THz across the saddle)", "note": "The barrier is under 3 kT from 25 °C in r²SCAN+rVV10, PBEsol and RPBE. The motion is then no longer by separate hops, and the rate is only a scale.", "r²SCAN+rVV10": "3.7e11, 4.7e11, 6.1e11, 7.0e11", "PBEsol": "3.6e11, 4.6e11, 6.0e11, 6.9e11", "RPBE": "4.2e11, 5.2e11, 6.5e11, 7.4e11", "fastest_over_slowest": "1.2, 1.1, 1.1, 1.1"}}, "routes_in_r²SCAN+rVV10": {"barrier for hopping, in the easiest direction": "Routes of this height span the whole plane. On the corrected potential one of them has 2 moves, of 1.4 and 1.4 Å, and advances by (-2.4, 0.0) Å."}, "sites_and_saddles_in_r²SCAN+rVV10": {"lowest site": {"place": "an fcc hollow (above no atom of the second layer)", "nearest_neighbours_A": "3 Cu at 2.54", "height_over_the_clean_slab's_outermost_atom_A": 2.06, "most_displaced_atom_of_the_slab": "Cu, by 0.04 Å", "adatom's_Bader_charge_e": 0.07, "adatom's_Hirshfeld_moment_muB": 0.0, "change_in_the_work_function_eV": -0.73, "atoms_around_the_adatom_A": "Ag 0.00 0.00 0.00; Cu 0.00 1.43 -2.10; Cu 1.24 -0.72 -2.10; Cu -1.24 -0.72 -2.10; Cu 2.44 1.41 -2.04; Cu 0.00 -2.82 -2.05; Cu -2.44 1.41 -2.05"}, "saddle of the hop": {"energy_over_the_lowest_site_eV": 0.029, "place": "a bridge", "nearest_neighbours_A": "2 Cu at 2.49, 1 Cu at 2.87, 1 Cu at 2.91", "height_over_the_clean_slab's_outermost_atom_A": 2.06, "most_displaced_atom_of_the_slab": "Cu, by 0.10 Å", "adatom's_Bader_charge_e": 0.07, "adatom's_Hirshfeld_moment_muB": 0.0, "change_in_the_work_function_eV": -0.72, "adatom's_rough_share_of_the_motion_along_the_path": 0.99, "atoms_around_the_adatom_A": "Ag 0.00 0.00 0.00; Cu -0.61 -1.10 -2.14; Cu 0.65 1.08 -2.14; Cu -1.79 1.03 -1.99; Cu 1.83 -1.06 -2.00; Cu -3.04 -1.08 -2.05; Cu -0.59 3.17 -2.05; Cu 0.64 -3.19 -2.06; Cu 3.08 1.05 -2.06"}, "other site 1": {"energy_over_the_lowest_site_eV": 0.006, "place": "an hcp hollow (above an atom of the second layer)", "nearest_neighbours_A": "3 Cu at 2.55", "height_over_the_clean_slab's_outermost_atom_A": 2.07, "most_displaced_atom_of_the_slab": "Cu, by 0.04 Å", "adatom's_Bader_charge_e": 0.07, "adatom's_Hirshfeld_moment_muB": 0.0, "change_in_the_work_function_eV": -0.73, "atoms_around_the_adatom_A": "Ag 0.00 0.00 0.00; Cu 1.23 0.71 -2.11; Cu -0.01 -1.43 -2.11; Cu -1.24 0.71 -2.11; Cu 2.44 -1.41 -2.06; Cu -0.01 2.82 -2.06; Cu -2.45 -1.41 -2.06; Cu -0.01 0.00 -4.19"}}, "clean_surface": {"work_function_eV": {"r²SCAN+rVV10": 5.09, "PBEsol": 5.06, "RPBE": 4.65}, "top_layer's_d_band_centre_from_the_Fermi_level_eV": {"r²SCAN+rVV10": {"Cu": -2.75}}}, "free_atom": {"moment_muB": {"r²SCAN+rVV10": 1.0, "PBEsol": 1.0, "RPBE": 1.0}}, "run_times": ["r²SCAN+rVV10 relaxation of a bulk metal in the DFT code (1 atoms): 8 s on 8 vCPUs (AMD EPYC).", "r²SCAN+rVV10 relaxation of a clean slab (64 atoms): 264 s on 16 vCPUs (AMD EPYC).", "search for sites and paths on the learned potential PET-MAD-S v1.6.0 (65 atoms): 115 s on 8 vCPUs (Intel Xeon).", "r²SCAN+rVV10 single points that steer the search in the DFT code, 2 runs (65 atoms): 13 to 15 s each on one H100.", "search for sites and paths on the learned potential PET-MAD-S v1.6.0, corrected to the DFT points so far, 2 runs (65 atoms): 143 to 582 s each on 8 vCPUs (AMD EPYC, Intel Xeon).", "r²SCAN+rVV10 points that settle a minimum, and its search for lower states, in the DFT code, 2 runs (65 atoms): 33 to 41 s each on one H100.", "r²SCAN+rVV10 points that settle a saddle, and its search for lower states, in the DFT code (65 atoms): 48 s on one H100.", "r²SCAN+rVV10 single point of a clean slab, with the search for lower states, in the DFT code (64 atoms): 266 s on 16 vCPUs (AMD EPYC).", "r²SCAN+rVV10 states of a free atom in the DFT code (1 atoms): 28 s on 8 vCPUs (AMD EPYC).", "r²SCAN+rVV10 single points for the adatom's vibrations in the DFT code, 2 runs (65 atoms): 19 to 20 s each on one H100.", "PBEsol relaxation of a bulk metal in the DFT code (1 atoms): 7 s on 8 vCPUs (AMD EPYC).", "PBEsol relaxation of a clean slab, 2 runs (64 atoms): 10 to 132 s each on 16 vCPUs (AMD EPYC).", "PBEsol single point of a clean slab, with the search for lower states, in the DFT code (64 atoms): 185 s on 16 vCPUs (AMD EPYC).", "PBEsol states of a free atom in the DFT code (1 atoms): 9 s on 8 vCPUs (AMD EPYC).", "PBEsol points that settle a minimum, and its search for lower states, in the DFT code, 2 runs (65 atoms): 26 to 42 s each on one H100.", "PBEsol points that settle a saddle, and its search for lower states, in the DFT code (65 atoms): 30 s on one H100.", "RPBE relaxation of a bulk metal in the DFT code (1 atoms): 6 s on 8 vCPUs (AMD EPYC).", "RPBE relaxation of a clean slab, 2 runs (64 atoms): 21 to 143 s each on 16 vCPUs (AMD EPYC).", "RPBE single point of a clean slab, with the search for lower states, in the DFT code (64 atoms): 202 s on 16 vCPUs (AMD EPYC).", "RPBE states of a free atom in the DFT code (1 atoms): 10 s on 8 vCPUs (AMD EPYC).", "RPBE points that settle a minimum, and its search for lower states, in the DFT code, 2 runs (65 atoms): 24 to 25 s each on one H100.", "RPBE points that settle a saddle, and its search for lower states, in the DFT code (65 atoms): 61 s on one H100."]}